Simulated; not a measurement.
{"formula": "SrLaGa2", "space_group": "P2_1/m", "property": "relaxed structure and formation energy", "method": {"name": "r²SCAN", "program": "dft", "known_error": "On alloys and other crystals with few anions or none in our tests, it missed measured formation enthalpies by 0.05 eV per atom and volumes by 1.5% on average. Its competing phases and elements may have used any of our builds. Put on one zero, their energies agreed within 0.13 meV per atom in nine of ten, but about one magnetic run in fifty ended in another state."}, "notes": ["A learned potential took the relaxation's first steps, and DFT finished it. No distortion of lower symmetry was looked for, except any that an order of spins or orbitals brings, so the crystal may be unstable against one.", "The hull is built from a list of measured and predicted phases of these elements, in the same method. Most of those were relaxed by a learned potential and then loosely by DFT, which in a few left the potential's cell as it was.", "The states at the Fermi level are averaged over about 0.1 eV.", "A label such as Ga1 counts that element's sites, in the structure's order.", "Our list of phases has no other structure of this formula, so none was compared."], "values": {"formation_energy_eV_per_atom": -0.594, "energy_above_hull_meV_per_atom": 20, "cohesive_energy_eV_per_atom": 3.45, "band_gap_eV": 0.0, "states_at_fermi_level_per_eV_per_atom": 0.48, "unenhanced_sommerfeld_coefficient_mJ_per_K2_per_mol_of_atoms": 1.14, "density_g_per_cm3": 5.13, "volume_Å3_per_atom": 29.64, "magnetic_order": "none", "dimensions_of_bonding": 3, "is_polar": false, "nearest_neighbours_Å": {"Ga–Ga": 2.66, "La–Ga": 3.16, "Sr–Ga": 3.4}, "neighbours": {"Sr": "7 Ga at 3.40 to 3.56 Å, 4 Sr (2 at 3.94 and 2 at 4.11 Å) and 2 La at 4.12 Å", "La": "7 Ga at 3.16 to 3.48 Å, 4 La (2 at 3.98 and 2 at 4.11 Å) and 2 Sr at 4.12 Å", "Ga1": "2 Ga at 2.66 Å (110° apart), 3 La (2 at 3.16 and 1 at 3.21 Å) and 4 Sr (2 at 3.41, 1 at 3.43 and 1 at 3.56 Å)", "Ga2": "2 Ga at 2.66 Å (110° apart), 4 La (2 at 3.18, 1 at 3.23 and 1 at 3.48 Å) and 3 Sr (2 at 3.40 and 1 at 3.45 Å)"}, "lowest_mixture_of_other_formulas": [{"formula": "LaGa2", "space_group": "P6/mmm", "share_of_atoms": 0.75, "formation_energy_eV_per_atom": -0.819, "structure_is_from": "the Materials Project"}, {"formula": "Sr", "share_of_atoms": 0.25}], "energy_above_that_mixture_meV_per_atom": 20}, "structure": {"cell": {"a": 6.35, "b": 4.362, "c": 9.164, "beta": 110.93}, "sites": [["Sr", "2e", 0.2239, 0.25, 0.4323], ["La", "2e", 0.2193, 0.25, 0.9281], ["Ga", "2e", 0.6244, 0.25, 0.2614], ["Ga", "2e", 0.6334, 0.25, 0.8009]], "relaxed_in": "r²SCAN", "before_relaxation": {"source": "a calculated one from the Alexandria database", "space_group": "P2_1/m", "cell": {"a": 6.389, "b": 4.412, "c": 9.043, "beta": 110.38}, "sites": [["Sr", "2e", 0.2224, 0.25, 0.4315], ["La", "2e", 0.2136, 0.25, 0.9277], ["Ga", "2e", 0.6281, 0.25, 0.2571], ["Ga", "2e", 0.6343, 0.25, 0.8051]]}}, "notes_on_the_results": {"notes": ["The formation energy is relative to fcc Sr (ferromagnetic in r²SCAN, unlike the real metal; the moments lower that metal by about 8 meV per Sr atom), double hcp La and α-Ga.", "The relaxed crystal is itself among the listed phases, one from Alexandria.", "No moments survive from a start with parallel spins."]}, "run_times": {"relaxation_and_ground_state": ["The learned potential PET-MAD, first guess at the structure, which DFT may not use (8 atoms): 15 s on 4 vCPUs (AMD EPYC).", "r²SCAN single point, 3 runs (8 atoms): from 13 s (140 k-points, light settings) to 23 s (36 k-points, spin-polarised) on 4 vCPUs (AMD EPYC), summing to 55 s.", "r²SCAN single point (8 atoms, 378 k-points): 11 s on 16 vCPUs (AMD EPYC).", "r²SCAN relaxation (8 atoms, 180 k-points, 6 steps): 13 s on 16 vCPUs (AMD EPYC).", "r²SCAN single point with band energies (8 atoms, 200 k-points, bands at 272 k-points): 12 s on 16 vCPUs (AMD EPYC).", "Together these used 14 vCPU-minutes."]}}